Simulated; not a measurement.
{"formula": "CsRb2TcBr8", "space_group": "P2/m", "property": "band gap", "method": {"name": "HSE06, without phonons or spin–orbit coupling", "program": "dft", "known_error": "In our tests HSE06 left no gap in two magnets that are measured to have one of about 1 eV or more."}, "notes": ["The calculation keeps the crystal's symmetry, so it could miss a gap that needs orbitals or charges to order, or atoms to pair.", "Spin–orbit coupling, which is left out, can open a gap in a partly filled 4d or 5d shell.", "The remaining notes are on the crystal's structure and ground state.", "Without a U, r²SCAN+rVV10 can turn an insulating oxide or halide with moments into a metal.", "r²SCAN+rVV10 can give a metal moments that are too large, or that the real one lacks, and can choose the wrong order."], "caution": "The crystal's structure or ground state is in some doubt; see the notes after the results.", "values": {"band_gap_eV": 0.0}, "structure": {"cell": {"a": 6.045, "b": 7.199, "c": 9.582, "beta": 106.13}, "sites": [["Cs", "1a", 0, 0, 0], ["Rb", "2n", 0.3464, 0.5, 0.6812], ["Tc", "1c", 0, 0, 0.5], ["Br", "2m", 0.3484, 0, 0.7193], ["Br", "2n", 0.2455, 0.5, 0.0033], ["Br", "4o", 0.1683, 0.2454, 0.3721]], "relaxed_in": "r²SCAN+rVV10", "starting_structure": "a calculated one from the Alexandria database"}, "ground_state": {"method": "r²SCAN+rVV10", "program": "dft", "energy_above_hull_meV_per_atom": 53, "band_gap_eV": 0.0, "magnetic_order": "antiferromagnetic", "kind_of_order_is_decided_in_this_method": false}, "notes_on_the_results": {"notes": ["The bands touch, cross or nearly do, so any gap is under 0.05 eV.", "The band edges aren't followed once the gap has closed, so how far the bands overlap or have crossed is unknown.", "The remaining notes are on the crystal's structure and ground state.", "The magnetic order is undecided, since the orders that were compared may have ended in different structures or states."]}, "run_times": {"this_property": ["HSE06 single point with band energies (24 atoms, 12 k-points, bands at 2 k-points, spin-polarised): 85 s on 32 vCPUs (Intel Xeon).", "PBEsol+U single point (24 atoms, 5 k-points, spin-polarised): 18 s on 4 vCPUs (Intel Xeon).", "HSE06 single point (24 atoms, 12 k-points, spin-polarised): 51 s on 32 vCPUs (Intel Xeon).", "Together these used 74 vCPU-minutes."]}}